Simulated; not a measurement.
{"formula": "SrMg2Bi2", "space_group": "P-3m1", "property": "point defect", "of": {"defect": "Sr on Mg's site"}, "method": {"name": "r²SCAN+rVV10 supercell at one k-point, searched from several starting structures in PBEsol, corrected for its size, and set against HSE06's band edges", "program": "VASP 6.6.1, with our DFT code for the band edges and the permittivity, and pydefect 0.10.1 for the correction"}, "notes": ["Charges from +2 to −2 were calculated, in a supercell of 50 atoms whose images lie 11.5 Å apart. There, at one mean-value k-point, away from Γ, VASP relaxed 15 defect structures with PBEsol, and then, with r²SCAN+rVV10, the best at each charge that the defect held. A relaxation stops, often at its first step in the second functional, once it is predicted to gain under 4 meV more in the first or 8 meV in the second, and that gain is counted. One that runs out of steps may have up to 50 meV left. The size correction (after Kumagai and Oba) uses a static permittivity of 15.0 to 16.3 by axis.", "An electron that might trap itself beside it wasn't sought. Only the nearest neighbours are listed, so longer bonds may be left out.", "The remaining notes are on the crystal's structure and ground state.", "The ground state's two gaps alone don't show whether spin–orbit coupling has inverted the bands.", "Without spin–orbit coupling, the gap in r²SCAN+rVV10 of a compound of Pb, Bi or Po can be far wider than the real one, as it is in PbTe and Bi₂Te₃.", "With spin–orbit coupling a gap in r²SCAN+rVV10 is usually too narrow, unless the bands are inverted, so it needn't be nearer the real one than the gap without."], "values": {"host_band_gap_eV": 1.13, "stable_charges": [0], "transition_levels": [], "formation_energy_with_fermi_level_at_valence_band_top_eV": {"0": 0.89}, "formation_energy_with_fermi_level_in_mid_gap_eV": 0.89, "growth_for_these_energies": {"favours_the_defect": "most", "chemical_potentials_from_elements_at_0_K_eV": {"Sr": -1.07, "Mg": 0.0}, "in_equilibrium_with": ["solid Sr₂MgBi₂ from OQMD"]}, "opposite_growth": {"chemical_potentials_from_elements_at_0_K_eV": {"Sr": -2.21, "Mg": 0.0}, "in_equilibrium_with": ["solid Mg₃Bi₂ from the Materials Project"], "adds_to_formation_energy_eV": 1.14}}, "structure": {"cell": {"a": 4.798, "c": 7.936}, "sites": [["Sr", "1a", 0, 0, 0], ["Mg", "2d", "1/3", "2/3", 0.3742], ["Bi", "2d", "1/3", "2/3", 0.7467]], "relaxed_in": "r²SCAN+rVV10", "starting_structure": "a calculated one from the Materials Project"}, "ground_state": {"method": "r²SCAN+rVV10", "program": "our DFT code", "energy_above_hull_meV_per_atom": 0, "magnetic_order": "none"}, "notes_on_the_results": {"notes": ["Aligned by the mean electrostatic potential, HSE06's valence-band top lies 0.15 eV below r²SCAN+rVV10's, and its conduction-band bottom 0.12 eV below r²SCAN+rVV10's, whose gap is 1.10 eV with the supercell's settings. These values leave out spin–orbit coupling, which narrows the ground state's gap by 0.57 eV. Unless it is said below, a deep level stays put while those edges move, so its depth changes by that edge's shift.", "The defect is neutral at every Fermi level, with no level in the gap.", "At a charge of 0, it has 4 Bi at 3.14 Å and 3 Mg at 3.51 Å, where Mg had 4 Bi at 2.94 Å and 3 Mg at 3.41 Å."], "on_the_method": {"known_error": "This sort of defect wasn't checked systematically, but donors' levels deeper than 0.1 eV were 0.4 eV from measured ones on average, and anion vacancies' 0.6 eV; formation energies were 0.5 eV off for Schottky and Frenkel pairs, nearly all in halides, and a like calculation of neutral oxygen vacancies was 0.8 eV off."}}, "run_times": {"this_property": ["Our DFT code, r²SCAN single point, 2 runs (5 atoms): 4 s (75 k-points) and 8 s (288 k-points) on 4 vCPUs (AMD EPYC).", "Our DFT code, r²SCAN single point with band energies, 2 runs (5 atoms, 75 k-points): 6 s (bands at 19 k-points) and 8 s (bands at 68 k-points) on 4 vCPUs (AMD EPYC).", "Our DFT code, HSE06 single point with band energies (5 atoms, 144 k-points, bands at 1 k-point): 36 s on 16 vCPUs (AMD EPYC).", "Our DFT code, r²SCAN single point with band energies (5 atoms, 144 k-points, bands at 4 k-points): 7 s on 4 vCPUs (AMD EPYC).", "Our DFT code, r²SCAN DFPT Γ-point phonons, permittivity and Born charges with their ground state (5 atoms, 196 k-points, 847-point k-mesh for the density and further k-points of its own for the field's response): 48 s on 16 vCPUs (AMD EPYC).", "pydefect, finite-size charge corrections, 12 runs: 2 s each on 4 vCPUs (AMD EPYC), summing to 24 s.", "Its runs, timed or not, include those on the perfect crystal, and any on an element, but not those behind its hull of competing phases."]}}